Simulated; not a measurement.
{"material": "amorphous SiO₂/largely crystalline HfO₂ with an oxide layer of 75% Nb and 25% Be", "family": "dipole layers between amorphous silica and largely crystalline hafnia", "design": {"dopant": "Nb", "codopant": "Be", "share": 25}, "added_cations_1e14_per_cm2": {"Be": 1.81, "Nb": 5.44}, "method": "Learned potentials made this structure. NEP89 quenched the two films, and PET-MAD relaxed them, and then, with every mass set to 25 u, melted the middle of the stack at 5000 K, held it at 3200 K for 4.5 ps, cooled it to 1400 K in 9 ps and then to 100 K, and relaxed it. r²SCAN at 500 eV (PAW, Γ point, dipole correction) then relaxed it for up to 12 steps, towards 0.12 eV/Å. Atoms tagged 0 stayed where the potentials put them, and those tagged 2 moved as one body. The undoped stacks' and crystalline oxides' values were calculated beforehand in the DFT code, with the same PAW files. A threshold shift is the vacuum step of a blank, which is the same stack with a layer of HfO₂, less this stack's.", "check_against_measurements": "This method missed its check: for six elements, differences between mean shifts were 0.32 V off, where 0.25 was allowed and predicting no change gives 0.44. That supports a large change's direction, and not its size. The other quantities are unchecked. No measured shift was compared for Be. No measured shift was compared for Nb.", "limits": "There is no silicon channel, gate metal or fixed charge, and the layer was put at the interface by hand. The potentials have no explicit long-range electrostatics. PET-MAD's energies favour large dipoles more than r²SCAN's do, so it probably exaggerates differences between layers. The slab's free faces can set its gap. The melt's height is fixed by an assumed volume for each oxide, which the added thickness mostly repeats.", "note": "This is one small glass. Its step scatters from glass to glass by 0.6 to 1.2 V, depending on the layer, so only the mean of many is a prediction. A state's shares are as the DFT code divides it among the atoms, and another division would give other shares.", "zero_of_the_shifts": "The blank only adds HfO₂ to HfO₂, which should shift nothing, yet its vacuum step lies 0.26 ± 0.05 V from that of the stack with no layer, for an unknown cause. So the zero of these shifts is unsure by about that much, and those from the blank were mostly more negative than the measured ones. This layer's mean shift is negative from the blank and positive from the stack with no layer, so the calculation doesn't show which way it moves a threshold.", "threshold_shift_of_all_cells_V": {"mean": -0.161, "standard_error": 0.064, "cells": 128, "mean_from_the_stack_with_no_layer": 0.104}, "r2SCAN": {"vacuum_step_hafnia_less_silica_eV": -0.433, "slab_gap_eV": 2.929, "highest_filled_state_shares": {"O": 0.95, "Si": 0.0, "Hf": 0.05, "Nb": 0.0, "Be": 0.0}, "lowest_empty_state_shares": {"O": 0.34, "Si": 0.02, "Hf": 0.01, "Nb": 0.62, "Be": 0.0}, "threshold_shift_V": -0.517, "largest_force_left_eV_per_angstrom": 0.107, "dopants": {"Be": {"effective_coordination_number": 3.43, "oxygen_bond_angstrom": 1.599, "share_of_its_oxygens_on_Si": 0.0, "share_of_its_oxygens_on_Hf": 1.0}, "Nb": {"effective_coordination_number": 3.98, "oxygen_bond_angstrom": 1.891, "share_of_its_oxygens_on_Si": 0.33, "share_of_its_oxygens_on_Hf": 0.7}}, "Si_O_Si_bridges": 44, "oxygens_on_one_Si": 10, "O_O_bonds": 0}, "structure_from_the_learned_potentials": {"cell_angstrom": [10.5, 10.5, 29.0], "elements": "O O O O Si O O Si O O O Si O O Si O O Si O O O O O O O O O O Si O Si O Si O O Si O Si O O O O Si O Si O O Si O O Si Si Si O O Si O O O O O Si Si O Si Si O Si Si Si O O O O O O O O O O Hf Hf Hf Hf Hf O Hf O O Hf Hf O O O O O O O O Hf O O O Hf Hf O Hf O O Hf Hf O Hf O O Hf O O O O O O Hf O O Hf Hf Hf O O Hf Hf Hf O Hf O O O O O O O O O O O O O O O O Nb O O Nb Nb O O O Be Nb Be Nb O O O O O Nb", "tags": "0100001010110000100011001011011001110111011010101010100011111110001101102121212122212111221212222211221212211112222121111221121121112222111112211111111111111111111111111", "positions_angstrom": [[1.927, 1.31, 7.564], [6.677, 9.992, 14.932], [3.949, 4.829, 5.793], [0.362, 1.265, 5.444], [1.901, 1.433, 5.932], [4.692, 8.739, 5.309], [6.285, 9.039, 12.422], [2.369, 4.428, 5.923], [2.156, 9.144, 11.234], [0.579, 6.617, 7.367], [9.212, 7.853, 13.535], [5.958, 8.865, 14.044], [9.398, 4.539, 7.144], [5.057, 4.369, 7.994], [8.849, 8.543, 5.989], [2.846, 0.21, 5.417], [4.197, 0.33, 11.572], [0.757, 1.27, 8.681], [10.086, 7.746, 5.268], [2.122, 8.178, 5.788], [9.148, 1.461, 11.241], [6.682, 7.376, 14.204], [7.41, 8.107, 5.356], [7.438, 3.297, 8.37], [8.732, 1.373, 14.295], [5.612, 6.641, 6.603], [5.362, 8.598, 9.951], [1.466, 8.084, 14.691], [5.364, 5.053, 6.563], [7.587, 6.535, 11.839], [2.882, 9.159, 15.02], [6.166, 9.104, 7.427], [8.04, 3.655, 6.892], [1.947, 3.904, 11.54], [0.19, 5.06, 9.481], [8.885, 8.029, 9.195], [9.86, 1.13, 7.876], [2.743, 10.382, 12.126], [3.471, 2.164, 10.044], [0.883, 2.497, 9.731], [2.357, 2.89, 5.37], [7.89, 9.0, 10.073], [7.722, 5.626, 10.536], [6.804, 4.389, 6.082], [2.126, 2.489, 10.81], [1.598, 4.3, 7.379], [6.496, 0.562, 10.857], [5.981, 8.136, 6.12], [5.773, 2.638, 10.103], [1.528, 5.65, 5.168], [4.804, 1.181, 10.271], [9.491, 1.085, 6.289], [6.075, 3.873, 9.088], [8.904, 10.156, 5.837], [3.611, 9.394, 7.615], [0.962, 7.053, 5.85], [6.531, 3.077, 15.291], [10.31, 8.189, 9.959], [8.358, 6.499, 9.36], [0.828, 10.456, 9.57], [6.265, 5.13, 10.071], [0.591, 9.377, 10.758], [6.527, 9.373, 10.876], [8.875, 8.168, 7.563], [4.966, 9.235, 8.506], [0.256, 5.11, 7.882], [7.488, 3.943, 18.495], [7.971, 6.825, 13.359], [3.306, 9.262, 6.016], [10.266, 8.167, 14.734], [4.958, 0.349, 8.915], [8.444, 2.309, 6.069], [2.605, 6.551, 23.769], [2.631, 2.638, 19.617], [2.601, 1.302, 23.772], [9.598, 0.287, 20.219], [6.103, 8.991, 23.828], [9.672, 7.972, 19.961], [4.35, 1.341, 21.818], [1.064, 7.912, 17.94], [9.603, 5.18, 22.298], [4.353, 2.594, 23.402], [0.854, 7.843, 23.4], [8.385, 3.332, 14.486], [7.852, 7.844, 23.4], [2.574, 10.12, 13.675], [0.831, 6.828, 19.712], [9.635, 2.597, 19.346], [7.852, 1.344, 21.817], [0.853, 2.593, 23.401], [0.827, 1.445, 19.737], [2.604, 8.992, 23.832], [0.053, 6.011, 12.15], [0.854, 4.065, 22.012], [0.849, 1.343, 21.816], [2.603, 3.743, 23.83], [9.602, 6.548, 23.77], [7.85, 6.594, 21.815], [1.097, 0.179, 18.213], [2.685, 9.417, 18.22], [6.101, 6.55, 23.77], [9.603, 3.739, 23.823], [0.842, 5.405, 18.162], [2.605, 10.43, 22.303], [10.273, 1.182, 13.089], [6.103, 1.301, 23.772], [6.103, 5.18, 22.299], [9.967, 3.302, 12.906], [9.593, 5.385, 20.145], [8.024, 7.022, 19.766], [4.384, 1.425, 19.639], [7.852, 9.317, 22.012], [6.103, 10.43, 22.302], [9.604, 8.988, 23.823], [6.104, 3.742, 23.827], [7.864, 1.149, 19.52], [4.351, 6.591, 21.813], [9.556, 1.128, 16.826], [3.094, 8.045, 16.446], [4.465, 2.858, 17.751], [6.119, 7.943, 19.387], [4.353, 4.065, 22.012], [4.352, 7.842, 23.4], [9.89, 9.573, 15.396], [2.42, 5.207, 16.295], [7.853, 2.594, 23.401], [8.074, 10.216, 16.338], [2.73, 4.234, 18.281], [4.353, 9.315, 22.013], [2.538, 5.378, 20.138], [9.565, 4.258, 18.245], [4.479, 6.684, 19.713], [9.604, 10.43, 22.3], [0.857, 9.316, 22.013], [2.603, 5.18, 22.3], [7.852, 4.066, 22.011], [7.566, 9.94, 18.326], [9.004, 4.14, 16.274], [6.135, 0.095, 20.215], [4.231, 5.516, 18.21], [6.09, 2.561, 19.962], [9.603, 1.298, 23.773], [0.852, 6.591, 21.815], [1.164, 2.799, 17.445], [8.625, 6.177, 18.002], [10.187, 6.817, 15.705], [1.818, 1.291, 11.91], [8.237, 5.474, 14.22], [7.093, 1.638, 17.443], [2.875, 7.922, 19.607], [6.195, 5.396, 20.222], [1.573, 6.79, 16.457], [4.403, 8.752, 14.451], [7.129, 2.911, 12.754], [6.234, 3.27, 17.094], [0.096, 4.506, 11.371], [7.812, 8.105, 16.444], [2.642, 0.151, 20.159], [0.939, 1.645, 14.662], [6.078, 9.538, 18.98], [0.841, 1.218, 16.459], [6.596, 3.983, 19.742], [7.601, 2.312, 11.175], [6.448, 5.369, 16.566], [8.514, 4.203, 10.797], [10.384, 9.902, 12.114], [4.55, 10.236, 18.372], [2.428, 10.316, 16.164], [7.952, 6.294, 16.207]]}, "structure_after_r2SCAN": {"cell_angstrom": [10.5, 10.5, 29.0], "elements": "O O O O Si O O Si O O O Si O O Si O O Si O O O O O O O O O O Si O Si O Si O O Si O Si O O O O Si O Si O O Si O O Si Si Si O O Si O O O O O Si Si O Si Si O Si Si Si O O O O O O O O O O Hf Hf Hf Hf Hf O Hf O O Hf Hf O O O O O O O O Hf O O O Hf Hf O Hf O O Hf Hf O Hf O O Hf O O O O O O Hf O O Hf Hf Hf O O Hf Hf Hf O Hf O O O O O O O O O O O O O O O O Nb O O Nb Nb O O O Be Nb Be Nb O O O O O Nb", "tags": "0100001010110000100011001011011001110111011010101010100011111110001101102121212122212111221212222211221212211112222121111221121121112222111112211111111111111111111111111", "positions_angstrom": [[1.927, 1.31, 7.564], [7.05, 9.685, 14.903], [3.949, 4.829, 5.793], [0.362, 1.265, 5.444], [1.901, 1.433, 5.932], [4.692, 8.739, 5.309], [6.533, 8.976, 12.352], [2.369, 4.428, 5.923], [2.331, 9.074, 11.006], [0.579, 6.617, 7.367], [9.543, 7.595, 13.592], [6.282, 8.657, 13.951], [9.398, 4.539, 7.144], [5.057, 4.369, 7.994], [8.849, 8.543, 5.989], [2.846, 0.21, 5.417], [4.357, 0.265, 11.525], [0.757, 1.27, 8.681], [10.086, 7.746, 5.268], [2.122, 8.178, 5.788], [9.259, 1.24, 11.217], [6.93, 7.161, 14.04], [7.41, 8.107, 5.356], [7.438, 3.297, 8.37], [9.035, 1.108, 14.364], [5.612, 6.641, 6.603], [5.401, 8.583, 9.932], [1.875, 7.716, 14.598], [5.364, 5.053, 6.563], [7.952, 6.387, 11.807], [3.219, 8.834, 14.871], [6.166, 9.104, 7.427], [8.04, 3.655, 6.892], [2.107, 3.776, 11.556], [0.267, 4.998, 9.479], [8.971, 7.937, 9.166], [9.86, 1.13, 7.876], [2.92, 10.213, 12.023], [3.552, 2.075, 9.988], [0.943, 2.432, 9.792], [2.357, 2.89, 5.37], [7.981, 8.897, 10.026], [7.892, 5.505, 10.492], [6.804, 4.389, 6.082], [2.246, 2.367, 10.814], [1.598, 4.3, 7.379], [6.608, 0.495, 10.735], [5.981, 8.136, 6.12], [5.836, 2.621, 10.137], [1.528, 5.65, 5.168], [4.923, 1.148, 10.234], [9.491, 1.085, 6.289], [6.081, 3.863, 9.108], [8.904, 10.156, 5.837], [3.611, 9.394, 7.615], [0.962, 7.053, 5.85], [6.857, 2.768, 15.318], [10.426, 8.085, 9.869], [8.467, 6.393, 9.286], [0.836, 10.413, 9.508], [6.38, 5.102, 10.09], [0.73, 9.269, 10.647], [6.632, 9.313, 10.808], [8.875, 8.168, 7.563], [4.966, 9.235, 8.506], [0.256, 5.11, 7.882], [8.13, 3.453, 18.422], [8.28, 6.604, 13.358], [3.306, 9.262, 6.016], [10.684, 7.821, 14.726], [5.02, 0.348, 8.854], [8.444, 2.309, 6.069], [3.234, 6.025, 23.679], [3.186, 2.151, 19.563], [3.23, 0.776, 23.682], [10.196, -0.218, 20.12], [6.732, 8.465, 23.738], [10.288, 7.47, 19.926], [4.979, 0.815, 21.728], [1.608, 7.47, 17.873], [10.232, 4.654, 22.208], [4.982, 2.069, 23.312], [1.483, 7.317, 23.309], [8.672, 3.076, 14.461], [8.481, 7.318, 23.309], [2.78, 9.779, 13.527], [1.422, 6.335, 19.629], [10.222, 2.139, 19.338], [8.481, 0.818, 21.727], [1.482, 2.067, 23.31], [1.412, 0.975, 19.67], [3.232, 8.466, 23.741], [0.299, 5.842, 12.162], [1.484, 3.539, 21.921], [1.478, 0.817, 21.726], [3.232, 3.217, 23.739], [10.231, 6.022, 23.68], [8.479, 6.068, 21.725], [1.674, -0.253, 18.126], [3.251, 8.954, 18.102], [6.73, 6.024, 23.68], [10.232, 3.213, 23.733], [1.432, 4.958, 18.064], [3.234, 9.904, 22.213], [10.501, 0.956, 13.065], [6.732, 0.776, 23.682], [6.732, 4.654, 22.209], [10.181, 3.054, 12.84], [10.223, 4.879, 20.053], [8.635, 6.537, 19.715], [4.967, 0.909, 19.537], [8.482, 8.791, 21.922], [6.732, 9.904, 22.212], [10.232, 8.462, 23.733], [6.732, 3.216, 23.736], [8.484, 0.659, 19.432], [4.98, 6.066, 21.723], [10.006, 0.715, 16.923], [3.554, 7.667, 16.289], [4.929, 2.264, 17.703], [6.723, 7.441, 19.298], [4.982, 3.539, 21.922], [4.982, 7.316, 23.31], [10.384, 9.247, 15.401], [3.016, 4.831, 16.23], [8.482, 2.069, 23.31], [8.505, 9.872, 16.262], [3.304, 3.738, 18.229], [4.982, 8.789, 21.923], [3.154, 4.884, 20.034], [10.176, 3.754, 18.146], [5.11, 6.149, 19.615], [10.234, 9.904, 22.21], [1.486, 8.79, 21.923], [3.232, 4.654, 22.209], [8.481, 3.54, 21.921], [8.121, 9.483, 18.227], [9.53, 3.765, 16.155], [6.734, -0.395, 20.124], [4.942, 4.849, 18.179], [6.676, 2.094, 19.821], [10.232, 0.772, 23.682], [1.481, 6.065, 21.725], [1.625, 2.379, 17.395], [9.281, 5.739, 17.955], [10.674, 6.425, 15.633], [1.976, 1.13, 11.879], [8.542, 5.217, 14.174], [7.545, 1.191, 17.313], [3.531, 7.394, 19.412], [6.855, 4.895, 20.143], [2.085, 6.362, 16.367], [4.723, 8.549, 14.288], [7.347, 2.675, 12.738], [6.688, 2.849, 17.132], [0.262, 4.359, 11.35], [8.302, 7.702, 16.292], [3.243, -0.362, 20.056], [1.225, 1.29, 14.621], [6.654, 9.043, 18.897], [1.257, 0.786, 16.402], [7.273, 3.484, 19.69], [7.773, 2.179, 11.12], [7.024, 4.967, 16.6], [8.65, 4.063, 10.748], [10.588, 9.698, 12.064], [5.136, 9.713, 18.276], [2.863, 9.964, 16.038], [8.514, 5.89, 16.224]]}, "run_times": ["melt and quench of 2 cells with the learned potential PET-MAD, 64 runs (169 atoms): 3,645 to 6,798 s each on 4 vCPUs (AMD EPYC).", "r²SCAN relaxation, 128 runs (169 atoms): 113 to 1,267 s each on 16 vCPUs (AMD EPYC, Intel Xeon).", "HSE06 single point, 4 runs (169 atoms): 490 to 841 s each on 16 vCPUs (AMD EPYC, Intel Xeon)."]}